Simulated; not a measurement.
{"formula": "Rb3LiCe2Se6", "space_group": "C2/m", "property": "refractive index and optical absorption", "method": {"name": "r²SCAN+rVV10 by independent particles, moved to HSE06's gap, without excitons, local fields, phonons or spin–orbit coupling", "program": "dft", "known_error": "In our tests on 54 crystals with direct gaps over 1.2 eV, it missed the refractive index measured below the gap by 3% on average, while Abbe numbers were about a quarter too high, and absorption near the edge was often only half the measured."}, "notes": ["r²SCAN+rVV10 misplaces the f levels of Ce, so the transitions from or to them are unreliable.", "The onsets share the error of HSE06's gap. In our three tests on gaps that end in an empty f level, HSE06 without spin–orbit coupling lay 0 to 1.1 eV above the measured optical gap.", "Coordinates of k are in the reciprocal axes of the conventional cell.", "The remaining notes are on the crystal's structure and ground state.", "r²SCAN leaves the 4f electron of trivalent Ce at the Fermi level, which can make an insulator a metal. A partly filled 4f shell has several states in r²SCAN, and a calculation can end in one that is up to 0.1 eV per atom above the lowest.", "The gap in r²SCAN+rVV10 is typically 20 to 30% too narrow, by our tests."], "caution": "Some of these results are doubtful; see the notes after them.", "structure": {"cell": {"a": 7.369, "b": 12.775, "c": 8.189, "beta": 107.26}, "sites": [["Rb", "2a", 0, 0, 0], ["Rb", "4g", 0, 0.3405, 0], ["Li", "2d", 0, 0.5, 0.5], ["Ce", "4h", 0, 0.1672, 0.5], ["Se", "4i", 0.2213, 0, 0.6926], ["Se", "8j", 0.2386, 0.327, 0.6977]], "relaxed_in": "r²SCAN+rVV10", "starting_structure": "a calculated one from the Alexandria database"}, "values": {"refractive_index_at_long_wavelengths": 2.39, "electronic_permittivity": 5.71, "refractive_index_at_589_nm": 3.0, "refractive_index_at_589_nm_by_polarisation": {"perpendicular to the ab plane": 2.53, "along a": 3.2, "along b": 3.21}, "birefringence_at_long_wavelengths": 0.224, "birefringence_at_589_nm": 0.685, "abbe_number": null, "onset_of_direct_absorption_at_1_per_μm_eV": 2.17, "onset_above_band_gap_eV": 0.14, "onset_of_direct_absorption_at_10_per_μm_eV": 2.24, "direct_absorption_at_589_nm_per_μm": 0.17, "efficiency_of_an_ideal_solar_cell_0.5_μm_thick_by_direct_absorption_percent": 18.3}, "ground_state": {"method": "r²SCAN+rVV10", "program": "dft", "energy_above_hull_meV_per_atom": 33, "magnetic_order": "none"}, "notes_on_the_results": {"notes": ["Every transition is moved up by 0.82 eV, which makes the least direct gap 2.08 eV, as in HSE06. The band gap in HSE06 is 2.02 eV, and without phonons nothing is absorbed between the two.", "The transition across r²SCAN+rVV10's least direct gap, at a point near k = (0.38, 0.38, −0.2), is forbidden or nearly so: its Kane energy 2|p|²/m is under 0.01 eV. The first transition at that point whose mean Kane energy is 1 eV or more lies 2.72 eV higher.", "The polarisations' onsets lie close together: their spread, from where one reaches 1 per μm to where all do, is 0.07 eV.", "Up to 9 eV, the mean ε₂, smoothed by 0.1 eV, has peaks of 5.1 at 2.4 eV, 4.5 at 4.9 eV and 6.6 at 8.0 eV.", "Light of 589 nm lies above the direct gap, so the index there is the real part of a complex one, which we haven't tested and which can change fast with the wavelength. The mean index doesn't rise from 656 nm to 486, where it is 2.73 and 2.61, so it has no Abbe number.", "Sunlight (AM1.5G) offers 14.0 mA/cm² above the band gap of 2.02 eV, of which a film 500 nm thick on a mirror, with no reflection at its front, absorbs 11.6 by direct transitions. With only the radiative loss of a perfect absorber with that gap, a film's efficiency would be 18.3%.", "Spin–orbit coupling, which is left out, narrows the band gap by 0.08 eV, and may move the onsets by as much.", "The remaining notes are on the crystal's structure and ground state.", "Its Ce comes out tetravalent, with no moment, which is doubtful in a compound without N, O, F or Cl: in our tests Ce was trivalent in all 30 such compounds that had a gap and a measured structure, though most of their formulas ask for that. So the real crystal, if it exists, may have moments on Ce, and then a narrower gap or none, whatever the method's usual error."]}, "run_times": {"this_property": ["HSE06 single point with band energies (12 atoms, 45 k-points, bands at 10 k-points): 4.0 min on 16 vCPUs (AMD EPYC).", "r²SCAN+rVV10 single point with independent-particle optics (12 atoms, 48 k-points, 164 bands, k·p interpolation between the k-points): 1.9 min on 4 vCPUs (Intel Xeon).", "r²SCAN+rVV10 single point with independent-particle optics (12 atoms, 48 k-points, 1 k-point for the optics, 44 empty bands): 70 s on 4 vCPUs (Intel Xeon).", "Together these used 76 vCPU-minutes."]}}